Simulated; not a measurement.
{"formula": "BaCu(CO3)F2", "space_group": "Pbcm", "property": "vacancy", "of": {"defect": "C vacancy", "charge": 0}, "method": {"name": "r²SCAN supercell, relaxed in a fixed cell", "program": "dft", "known_error": "In 25 pure metals the vacancy's energy was 0.3 eV from the measured one on average and up to 1.1 eV off, and five vacancies other than O's in compounds with a gap were 0.2 to 1.1 eV too low; no alloy or metallic compound was checked, and of magnetic compounds only two oxides, whose O vacancies were 0.3 and 0.9 eV too high."}, "notes": ["It is in a ferromagnetic supercell of 128 atoms that repeats every 12.8 Å.", "In the compound the chemical potential of C is at most its element's, and wherever it is lower, the vacancy costs less by as much.", "Only the neutral defect was calculated, though in a crystal with a gap a charged one may cost less.", "The remaining notes are on the crystal's structure and ground state.", "r²SCAN can choose the wrong magnetic order, or give one to a crystal that really has none."], "caution": "The crystal's structure or ground state is in some doubt; see the notes after the results.", "structure": {"cell": {"a": 4.91, "b": 8.521, "c": 9.537}, "sites": [["Ba", "4c", 0.2262, 0.25, 0], ["Cu", "4d", 0.256, 0.5868, 0.25], ["C", "4d", 0.2908, 0.9165, 0.25], ["O", "4d", 0.1185, 0.803, 0.25], ["O", "4d", 0.2105, 0.0577, 0.25], ["O", "4d", 0.4509, 0.3847, 0.25], ["F", "8e", 0.2605, 0.5854, 0.0495]], "relaxed_in": "r²SCAN", "starting_structure": "a measured one from the Crystallography Open Database"}, "values": {"formation_energy_with_its_atom_put_in_its_element_eV": 6.53, "the_same_with_no_atom_moved_eV": 9.86, "element_as": "graphite (space group P6_3/mmc)", "change_of_net_moment_muB": 0.0}, "ground_state": {"method": "r²SCAN", "program": "dft", "energy_above_hull_meV_per_atom": 0, "magnetic_order": "ferromagnetic", "kind_of_order_is_decided_in_this_method": false}, "notes_on_the_results": {"notes": ["Relaxing moves the nearest atoms: 3 O by between 0.98 Å inwards and 0.02 Å outwards. The distances that shorten by 0.4 Å or more, to under 3.6 Å, are 2 O–O from 2.22 to 1.45 Å, 1 Cu–O from 4.02 to 2.92 Å and 2 F–O from 4.46 to 3.57 Å.", "The crystal's gap in r²SCAN is 1.23 eV, and the vacancy leaves 2.0 electrons in it, about 0.4 eV above the valence band.", "A learned potential (PET-OMat) gave DFT its first guess. It also pushed the atoms around this vacancy to look for other minima, and the lowest that it reached in that way led DFT to the form that counts. Such a search can miss a still lower one. Six further starting structures for DFT had a new bond between two of the vacancy's anions, or one anion moved into the empty site. Those gave no clearly lower form. Also relaxed: the same site from its first guess, 0.09 eV higher (its largest move is O's 0.78 Å, its shortest new contact is O–O at 1.45 Å and its highest filled level lies about 0.4 eV above the valence band); the same site from a starting structure with an anion in the empty site, 0.40 eV higher (its largest move is O's 1.06 Å, its shortest new contact is O–O at 1.41 Å and its highest filled level lies about 0.7 eV above the valence band); the same site from a starting structure with bonded anions, 0.97 eV higher (its largest move is O's 0.96 Å and its shortest new contact is O–O at 1.38 Å); the same site from the undistorted crystal, 1.01 eV higher.", "The remaining notes are on the crystal's structure and ground state.", "The magnetic order is undecided, since the lowest states are too close to rank with confidence.", "Without a U, the gap in r²SCAN of a compound with moments on an open d shell can be several times too narrow."]}, "run_times": {"this_property": ["The learned potential PET-OMat, relaxations of a supercell with a vacancy (127 atoms, 1 defect position): 2.6 min on 16 vCPUs (Intel Xeon).", "r²SCAN relaxation in a fixed cell, 10 runs (4 k-points, spin-polarised): from 1.8 min (128 atoms, 5 steps) to 5.6 min (127 atoms, 12 steps) on 16 vCPUs (Intel Xeon), summing to 35 min.", "r²SCAN single point, 5 runs (spin-polarised): from 52 s (32 atoms, 64 k-points) to 3.8 min (127 atoms, 16 k-points) on 16 vCPUs (Intel Xeon), summing to 13 min.", "r²SCAN single point (32 atoms, 16 k-points, spin-polarised): 24 s on 4 vCPUs (Intel Xeon).", "Together these used 14 vCPU-hours.", "Its runs, timed or not, include those on the perfect crystal, but not any shared ones behind its element's energy."]}}